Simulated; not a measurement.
{"formula": "Ni3Co3Se8", "space_group": "R-3m", "property": "orbital make-up of the electronic states", "method": {"name": "r²SCAN, with Löwdin's projections of the states", "program": "our DFT code", "known_error": "In our tests on 61 crystals, our DFT code and VASP agreed within 0.05 eV on a centre and 1 point on a share nine times in ten, but another choice of orbitals often changes a share by 10 to 60% of itself, and typically moves a centre by 0.1 eV, or by 0.3 for an early metal's d and 0.7 for a metal's p."}, "notes": ["Our DFT code projects the states on free atoms' orbitals, made orthogonal by Löwdin's method, and our own script averages over energy, so counts and shares are approximate.", "A shell's centre is the mean energy of the middle 80% of its filled states, over all its element's atoms, and its marks are the means around their 10% and 90% points. Its count includes its share of the bonds, so a formally empty shell has one too.", "Energies are from the Fermi level, and states are counted down to −12 eV, or −17 for Se 4p. A shell may have gaps between its marks, so its centre is a mean and needn't be a level. Weight in a distant band can pull a mark far out, and the centre too.", "Densities of states are of both spins, and are converged to about 5%, except beside narrow peaks and in dips. Those at the Fermi level are averaged over about 0.1 eV, so beside a steep edge they take in its tail.", "The rest of the states lies in shells that aren't named, such as most elements' outer s, or in no orbital, as between the atoms. Most metals' empty p shells aren't projected on, so their neighbours' counts and shares take in part of that weight.", "These states are calculated without spin–orbit coupling, which would split Se 4p."], "values": {"filled_shells": {"Ni 3d": {"electrons_per_atom": 8.7, "centre_eV": -2.07, "lower_mark_eV": -4.1, "upper_mark_eV": -0.8}, "Co 3d": {"electrons_per_atom": 7.8, "centre_eV": -1.87, "lower_mark_eV": -4.1, "upper_mark_eV": -0.8}, "Se 4p": {"electrons_per_atom": 4.4, "centre_eV": -4.1, "lower_mark_eV": -6.3, "upper_mark_eV": -1.3}}, "states_at_the_fermi_level_per_eV_per_atom": 0.48, "mean_states_per_eV_per_atom_in_ranges_from_the_fermi_level": {"−1.5 to 0 eV": 1.12, "−0.3 to 0 eV": 0.38, "0 to 0.3 eV": 0.41, "0 to 1.5 eV": 0.53}, "shares_at_the_fermi_level_percent": {"Se 4p": 44, "Ni 3d": 28, "Co 3d": 23, "the rest": 5}, "states_at_the_fermi_level_per_eV_per_atom_of_its_element": {"Ni 3d": 0.63, "Co 3d": 0.52, "Se 4p": 0.37}}, "structure": {"cell": {"a": 6.944, "c": 17.152}, "sites": [["Ni", "3a", 0, 0, 0], ["Ni", "6c", 0, 0, 0.3744], ["Co", "9d", 0.5, 0, 0.5], ["Se", "6c", 0, 0, 0.2406], ["Se", "18h", 0.1556, 0.8444, 0.0876]], "relaxed_in": "r²SCAN", "starting_structure": "a calculated one from the Alexandria database"}, "ground_state": {"method": "r²SCAN", "program": "our DFT code", "energy_above_hull_meV_per_atom": 0, "magnetic_order": "none"}, "notes_on_the_results": {"notes": ["Within 1.5 eV of the Fermi level the density of states, per eV and atom and averaged over about 0.1 eV, is highest (2.22) at the lower end of that range. Within 1.5 eV of the Fermi level it is lowest (0.34) at +0.25 eV."]}, "run_times": {"this_property": ["Our DFT code, r²SCAN single point with density of states (14 atoms, 6×6×6 k-mesh, 12×12×12 k-mesh for the density of states): 51 s on 16 vCPUs (Intel Xeon)."]}}